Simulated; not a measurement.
{"formula": "Cs2MgInSb2", "space_group": "Ibam", "property": "orbital make-up of the electronic states", "method": {"name": "r²SCAN+rVV10, with Löwdin's projections of the states", "program": "our DFT code", "known_error": "In our tests on 61 crystals, our DFT code and VASP agreed within 0.05 eV on a centre and 1 point on a share nine times in ten, but another choice of orbitals often changes a share by 10 to 60% of itself, and typically moves a centre by 0.1 eV, or by 0.3 for an early metal's d and 0.7 for a metal's p."}, "notes": ["Our DFT code projects the states on free atoms' orbitals, made orthogonal by Löwdin's method, and our own script averages over energy, so counts and shares are approximate.", "A shell's centre is the mean energy of the middle 80% of its filled states, over all its element's atoms, and its marks are the means around their 10% and 90% points. Its count includes its share of the bonds, so a formally empty shell has one too.", "Energies are from the Fermi level, and states are counted down to −17 eV. A shell may have gaps between its marks, so its centre is a mean and needn't be a level. Weight in a distant band can pull a mark far out, and the centre too.", "Densities of states are of both spins, and are converged to about 5%, except beside narrow peaks and in dips. Those at the Fermi level are averaged over about 0.1 eV, so beside a steep edge they take in its tail.", "The empty d shell of Cs isn't projected on, though those of Ca, Sr and Ba are. So the other atoms' figures take in part of that weight, and can read up to about a fifth higher than they would beside one of those three.", "The rest of the states lies in shells that aren't named, such as most elements' outer s, or in no orbital, as between the atoms. Most metals' empty p shells aren't projected on, so their neighbours' counts and shares take in part of that weight.", "These states are calculated without spin–orbit coupling, which would split Cs 5p, In 5p and Sb 5p."], "structure": {"cell": {"a": 7.242, "b": 17.13, "c": 7.262}, "sites": [["Cs", "8j", 0.238, 0.3258, 0], ["Mg", "4a", 0, 0, 0.25], ["In", "4b", 0.5, 0, 0.25], ["Sb", "8j", 0.236, 0.0908, 0]], "relaxed_in": "r²SCAN+rVV10", "starting_structure": "a calculated one from the Alexandria database"}, "values": {"filled_shells": {"Cs 5p": {"electrons_per_atom": 5.9, "centre_eV": -10.57, "lower_mark_eV": -10.9, "upper_mark_eV": -10.0}, "In 5s": {"electrons_per_atom": 1.5, "centre_eV": -4.99, "lower_mark_eV": -9.1, "upper_mark_eV": -0.4}, "In 5p": {"electrons_per_atom": 1.8, "centre_eV": null, "lower_mark_eV": null, "upper_mark_eV": -2.0}, "Sb 5s": {"electrons_per_atom": 1.7, "centre_eV": -9.42, "lower_mark_eV": -10.9, "upper_mark_eV": -6.5}, "Sb 5p": {"electrons_per_atom": 4.3, "centre_eV": -2.55, "lower_mark_eV": -4.8, "upper_mark_eV": -1.4}}, "states_at_the_fermi_level_per_eV_per_atom": 0.13, "mean_states_per_eV_per_atom_in_ranges_from_the_fermi_level": {"−1.5 to 0 eV": 0.16, "−0.3 to 0 eV": 0.15, "0 to 0.3 eV": 0.14, "0 to 1.5 eV": 0.44}, "shares_at_the_fermi_level_percent": {"Sb 5p": 39, "In 5s": 34, "In 5p": 5, "Sb 5s": 1, "the rest": 20}, "states_at_the_fermi_level_per_eV_per_atom_of_its_element": {"In 5s": 0.27, "In 5p": 0.042, "Sb 5s": 0.006, "Sb 5p": 0.16}}, "ground_state": {"method": "r²SCAN+rVV10", "program": "our DFT code", "energy_above_hull_meV_per_atom": 59, "magnetic_order": "none"}, "notes_on_the_results": {"notes": ["Part of In 5p lies far down, among the s bands, which pull its lower mark down to −10.2 eV, and can pull its centre too, which comes out at −4.51 eV, so neither is given as a value.", "Within 1.5 eV of the Fermi level the density of states, per eV and atom and averaged over about 0.1 eV, is highest (0.92) at the upper end of that range. Within 1.5 eV of the Fermi level it is lowest (0.050) at −1.10 eV."]}, "run_times": {"this_property": ["Our DFT code, r²SCAN+rVV10 single point with density of states (12 atoms, 6×6×6 k-mesh, 10×10×10 k-mesh for the density of states): 58 s on 16 vCPUs (Intel Xeon)."]}}